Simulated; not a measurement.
{"formula": "ZrF4", "space_group": "P4_2/m", "property": "band gap", "method": {"name": "HSE06, without phonons or spin–orbit coupling, but for the values that name the coupling", "program": "dft"}, "structure": {"cell": {"a": 7.917, "c": 7.73}, "sites": [["Zr", "8k", 0.1804, 0.3173, 0.2301], ["F", "4i", 0, 0.5, 0.2982], ["F", "4j", 0.1646, 0.4617, 0], ["F", "4j", 0.2082, 0.1715, 0], ["F", "4j", 0.3188, 0.8046, 0], ["F", "8k", 0.0597, 0.7886, 0.1928], ["F", "8k", 0.2968, 0.5638, 0.2871]], "relaxed_in": "r²SCAN", "starting_structure": "a measured one from the Crystallography Open Database"}, "values": {"band_gap_eV": 7.41, "gap_type": "direct", "valence_top_at": "M", "conduction_bottom_at": "M", "least_direct_gap_eV": 7.41, "band_gap_with_spin_orbit_eV": 7.4}, "ground_state": {"method": "r²SCAN", "program": "dft", "energy_above_hull_meV_per_atom": 0, "band_gap_eV": 5.83, "magnetic_order": "none"}, "notes_on_the_results": {"notes": ["The gap with spin–orbit coupling is HSE06's, less the 0.01 eV that the coupling takes from the gap in r²SCAN on this structure."], "on_the_method": {"known_error": "In our tests on 19 halides to which it gave over 6 eV, HSE06 was 2 eV narrower than the measured gap on average."}}, "run_times": {"this_property": ["HSE06 single point with band energies (40 atoms, 3×3×3 k-mesh, bands at 6 k-points): 57 s on 16 vCPUs (AMD EPYC).", "r²SCAN+SOC single point with band energies (40 atoms, 3×3×3 k-mesh, with a search for the band edges over many further k-points): 28 s on 16 vCPUs (AMD EPYC).", "Together these used 23 vCPU-minutes.", "Of these, the runs added for a study of the band edges with spin–orbit coupling (methods run: r²SCAN+SOC) used 7.5 vCPU-minutes.", "A calculation may also rest on runs that weren't added for it."]}}